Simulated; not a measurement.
{"formula": "Ca4Bi2O", "space_group": "I4/mmm", "property": "point defect", "of": {"defect": "Sn on Bi's site"}, "method": {"name": "r²SCAN+rVV10 supercell at one k-point, searched from several starting structures in PBEsol, corrected for its size, and set against HSE06's band edges", "program": "VASP 6.6.1, with our DFT code for the band edges and the permittivity, and pydefect 0.10.1 for the correction", "known_error": "Twenty-four acceptors' levels were 0.26 eV from measured ones on average, and mostly too deep; formation energies were 0.5 eV off for Schottky and Frenkel pairs, nearly all in halides, and a like calculation of neutral oxygen vacancies was 0.8 eV off."}, "notes": ["Charges from +3 to −1 were calculated, in a supercell of 49 atoms whose images lie 10.5 Å apart. There, at one mean-value k-point, away from Γ, VASP relaxed 15 defect structures with PBEsol, and then, with r²SCAN+rVV10, the best at each charge that the defect held. A relaxation stops, often at its first step in the second functional, once it is predicted to gain under 4 meV more in the first or 8 meV in the second, and that gain is counted. One that runs out of steps may have up to 50 meV left. The size correction (after Kumagai and Oba) uses a static permittivity of 18 to 44 by axis.", "The remaining notes are on the crystal's structure and ground state.", "Without spin–orbit coupling, the gap in r²SCAN+rVV10 of a compound of Pb, Bi or Po can be far wider than the real one, as it is in PbTe and Bi₂Te₃.", "With spin–orbit coupling a gap in r²SCAN+rVV10 is usually too narrow, so it needn't be nearer the real one than the gap without."], "caution": "Some of these results are doubtful; see the notes after them.", "structure": {"cell": {"a": 4.715, "c": 16.432}, "sites": [["Ca", "4c", 0, 0.5, 0], ["Ca", "4e", 0, 0, 0.1632], ["Bi", "4e", 0, 0, 0.3594], ["O", "2a", 0, 0, 0]], "relaxed_in": "r²SCAN+rVV10", "starting_structure": "a calculated one from the Materials Project"}, "values": {"host_band_gap_eV": 1.43, "stable_charges": [0, -1], "transition_levels": [{"charges": "0/-1", "above_valence_band_eV": 0.01, "below_conduction_band_eV": 1.41, "kind": "probably a shallow acceptor"}], "formation_energy_with_fermi_level_at_valence_band_top_eV": {"0": 0.92, "-1": 0.93}, "formation_energy_with_fermi_level_in_mid_gap_eV": 0.22, "growth_for_these_energies": {"favours_the_defect": "most", "chemical_potentials_from_elements_at_0_K_eV": {"Sn": -0.41, "Bi": -1.17}, "in_equilibrium_with": ["solid CaSn from the Materials Project", "solid Ca₃SnO from the Materials Project"]}, "unpaired_electrons": {"0": 1, "-1": 0}}, "ground_state": {"method": "r²SCAN+rVV10", "program": "our DFT code", "energy_above_hull_meV_per_atom": 0, "magnetic_order": "none"}, "notes_on_the_results": {"notes": ["Aligned by the mean electrostatic potential, HSE06's valence-band top lies 0.15 eV below r²SCAN+rVV10's, and its conduction-band bottom 0.16 eV above r²SCAN+rVV10's, whose gap is 1.11 eV with the supercell's settings. These values leave out spin–orbit coupling, which narrows the ground state's gap by 0.52 eV. Unless it is said below, a deep level stays put while those edges move, so its depth changes by that edge's shift.", "At a charge of 0 the hole has a wide orbital made of the band's own states, so that hole's energy is counted from the valence-band top, and moves with it from r²SCAN to HSE06.", "At a charge of −1, it has 9 Ca at 3.11 to 3.29 Å, where Bi had 9 Ca at 3.22 to 3.35 Å. At a charge of 0, with one unpaired electron and 31% of the atoms' spin on one Sn, it has 9 Ca at 3.14 to 3.34 Å, where Bi had 9 Ca at 3.22 to 3.35 Å.", "With the Fermi level at the valence-band top, the formation energy is 4.44 eV at a charge of +3, 3.39 eV at +2 and 1.21 eV at +1. By these runs those charges are never stable, and in a larger cell the defect may not keep them.", "O₂ is taken as no richer than at 1000 K and 1 bar, and all else is at 0 K. With the Fermi level less than 0.50 eV below the conduction-band bottom its energy is below zero, so it would form until it had pushed the Fermi level back.", "The level (0/−1) is probably shallow, since nearly all of its depth is the correction for the cell's size. Only the nearest neighbours are listed, so longer bonds may be left out."]}, "run_times": {"this_property": ["Our DFT code, r²SCAN single point, 2 runs (7 atoms): 5 s (75 k-points) and 6 s (243 k-points) on 4 vCPUs (AMD EPYC).", "Our DFT code, r²SCAN single point with band energies, 4 runs (7 atoms): from 5 s (75 k-points, bands at 12 k-points) to 8 s (75 k-points, bands at 39 k-points) on 4 vCPUs (AMD EPYC), summing to 25 s.", "Our DFT code, HSE06 single point with band energies (7 atoms, 147 k-points, bands at 3 k-points): 61 s on 16 vCPUs (AMD EPYC).", "Our DFT code, r²SCAN DFPT Γ-point phonons, permittivity and Born charges with their ground state (7 atoms, 147 k-points, 1,176-point k-mesh for the density and further k-points of its own for the field's response): 82 s on 16 vCPUs (AMD EPYC).", "Our DFT code, r²SCAN DFPT Γ-point phonons with their ground state (7 atoms, 512 k-points): 41 s on 16 vCPUs (AMD EPYC).", "pydefect, finite-size charge corrections, 19 runs: 2 to 4 s each on 4 vCPUs (AMD EPYC), summing to 50 s.", "Its runs, timed or not, include those on the perfect crystal, and any on an element, but not those behind its hull of competing phases."]}}